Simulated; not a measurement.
{"formula": "FeRuIr4", "space_group": "Cmc2_1", "property": "Mössbauer parameters", "of": {"nucleus": "193Ir"}, "method": {"name": "r²SCAN", "program": "dft", "known_error": "These runs use the DFT code's usual PAW data, as the ground state did."}, "notes": ["The hyperfine field rests on the calculated magnetic order, leaves out its orbital and dipolar parts, which can be as large, and isn't given as a value. It has hardly been tested at this nucleus, and may be several times off.", "Spin–orbit coupling is left out, which can move the gradients at and beside Ir. In our tests it moved some heavy elements' by next to nothing, and Bi's in Bi₂Se₃ by over half.", "The gradients are those of the magnetic state, whose order, uneven filling of the orbitals or slight distortion can give a site a gradient or an asymmetry that the structure's symmetry forbids.", "Where the asymmetry is near 1, the signs and Vzz's axis say little.", "The remaining notes are on the crystal's structure and ground state.", "r²SCAN puts the magnetic metals Cr, Fe and Co too low in energy beside many of their compounds, so one that has been made can seem unstable, most of all where that element is among its competing phases.", "r²SCAN can give a metal moments that are too large, or that the real one lacks, and can choose the wrong order."], "caution": "Some of these results are doubtful; see the notes after them.", "structure": {"cell": {"a": 2.714, "b": 14.001, "c": 8.725}, "sites": [["Fe", "4a", 0, 0.1682, 0], ["Ru", "4a", 0, 0.2782, 0.249], ["Ir", "4a", 0, 0.0564, 0.7526], ["Ir", "4a", 0, 0.1699, 0.4993], ["Ir", "4a", 0, 0.3855, 0.7471], ["Ir", "4a", 0, 0.4979, 0.5017]], "relaxed_in": "r²SCAN", "starting_structure": "a calculated one from the Alexandria database"}, "values": {"sites": {"Ir1": {"isomer_shift_mm_per_s": 0.36, "quadrupole_splitting_mm_per_s": -0.61, "Vzz_1e21_V_per_m2": -3.94, "asymmetry": 0.07, "Vzz_axis": "at 16° to its shortest bond (to Fe)", "contact_hyperfine_field_T": null}, "Ir2": {"isomer_shift_mm_per_s": 0.44, "quadrupole_splitting_mm_per_s": 0.52, "Vzz_1e21_V_per_m2": 3.38, "asymmetry": 0.04, "Vzz_axis": "at 65° to its shortest bond (to Fe)", "contact_hyperfine_field_T": null}, "Ir3": {"isomer_shift_mm_per_s": 0.39, "quadrupole_splitting_mm_per_s": 0.47, "Vzz_1e21_V_per_m2": 2.76, "asymmetry": 0.84, "Vzz_axis": "at 62° to its shortest bond (to Fe)", "contact_hyperfine_field_T": null}, "Ir4": {"isomer_shift_mm_per_s": 0.18, "quadrupole_splitting_mm_per_s": 0.55, "Vzz_1e21_V_per_m2": 3.09, "asymmetry": 0.99, "contact_hyperfine_field_T": null}}, "mean_isomer_shift_mm_per_s": 0.34}, "ground_state": {"method": "r²SCAN", "program": "dft", "energy_above_hull_meV_per_atom": 71, "magnetic_order": "antiferromagnetic"}, "notes_on_the_results": {"notes": ["The parameters are for atoms at rest. Velocities are for the γ ray of 73 keV. The splitting has the sign of eQVzz, for the ground level's tabulated quadrupole moment Q of +751 mb (Stone, IAEA, INDC(NDS)-0833, 2021). A site's number counts its element's sites in the structure's order.", "At Ir1, a coarser mesh of k-points changes the quadrupole splitting by 0.04 mm/s.", "At Ir1 the calculation gives a contact hyperfine field of size 0.8 T.", "At Ir2 the calculation gives a contact hyperfine field of size 27.7 T.", "At Ir3, a coarser mesh of k-points changes the quadrupole splitting by 0.04 mm/s.", "At Ir3 the calculation gives a contact hyperfine field of size 26.8 T.", "At Ir4, a coarser mesh of k-points changes the quadrupole splitting by 0.04 mm/s.", "At Ir4 the asymmetry is so near 1 that the quadrupole splitting and Vzz have no sign.", "At Ir4 the calculation gives a contact hyperfine field of size 23.6 T.", "By Löwdin's projections in the DFT code, Ir1's d orbitals hold 7.88 electrons, and dxy + dx²−y² − (dxz + dyz)/2 − dz² is −0.05, with z along the axis of Vzz; Ir2's d orbitals hold 7.89 electrons, and dxy + dx²−y² − (dxz + dyz)/2 − dz² is +0.06, with z along the axis of Vzz; Ir4's d orbitals hold 7.90 electrons, and dxy + dx²−y² − (dxz + dyz)/2 − dz² is −0.02, with z along the axis of Vzz. These counts move charge from anions to cations, so they compare only between sites with like neighbours, and to about 0.03 electron. A positive imbalance makes Vzz more positive, but uneven p orbitals, which aren't counted, often outweigh it.", "The isomer shift is against Ir metal, from the density at the nucleus by a straight line that is fitted to the measured shifts of 7 sites. So few sites make the known error itself unsure, and five of them are complex ions, which we calculated in salts of our own choice."]}, "run_times": {"this_property": ["r²SCAN single point with electric field gradients (12 atoms, 1,344 k-points, spin-polarised): 7.6 min on 16 vCPUs (Intel Xeon).", "r²SCAN single point with electric field gradients on a coarser k-mesh as a check (12 atoms, 540 k-points, spin-polarised): 11 min on 4 vCPUs (Intel Xeon).", "r²SCAN single point (12 atoms, 540 k-points, spin-polarised): 2.1 min on 16 vCPUs (Intel Xeon).", "Together these used 3.3 vCPU-hours."]}}